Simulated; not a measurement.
{"what": "the F 1s, Ga 2p and O 1s XPS lines at a defect", "defect": "a dangling bond on Ga, backed by two As and one O", "passivant": "F", "place": "0.4 Å into the In₀.₅Ga₀.₅As from interface 1, the upper cation-terminated (001) face of In₀.₅Ga₀.₅As under Al₂O₃", "stack": "Al₂O₃ on cation-terminated In₀.₅Ga₀.₅As(001)", "series": ["XPS lines: one dangling bond's passivants (at H114, a dangling bond on Ga, backed by two As and one O) in a stack of Al₂O₃ on cation-terminated In₀.₅Ga₀.₅As(001), by the passivant", "XPS lines: F on the dangling bonds in a stack of Al₂O₃ on cation-terminated In₀.₅Ga₀.₅As(001)"], "model": "The clean cell has 262 atoms and is 11.8 × 11.7 Å in the plane. It repeats 19 Å of In₀.₅Ga₀.₅As and 13 Å of amorphous Al₂O₃, with no vacuum. The cell is a periodic stack of 19 Å of In₀.₅Ga₀.₅As(001), at its own r²SCAN lattice in the plane, and 13 Å of amorphous Al₂O₃, of about 3.2 g/cm³. The alloy is ordered, with In and Ga in alternate planes that are normal to the interface. The channel's two faces have 19 In–O, 14 Ga–O and 2 Ga–H bonds. The film has just enough oxygen to close every shell. The learned potentials NEP89 and PET-MAD melted the film and cooled it over about 140 ps, with restraints that kept the faces' chosen bonds, the layers and a small dipole, and kept it from crystallising. It was chosen from several such quenches for a clean gap and a weak field in the channel, in r²SCAN. r²SCAN made and undid 12 defects in it, to let it settle, and relaxed its atoms and its period. A real interface has many local structures, and this is only one model. The disorder of so small a cell leaves a built-in field of about 0.5 V/nm in the film, in HSE06, which shifts its levels with depth.", "method": "XPS binding energies by ΔSCF in VASP 6.6.1, with plane waves to 420 eV and PAW potentials, in the screened hybrid HSE06, the meta-GGA r²SCAN and the GGA PBEsol, each self-consistent. A binding energy is the total energy with one core electron taken from one atom, less the ground state's, with the atoms held. The valence electrons relax about the hole. The hole is spherical and has no spin, and the other core electrons are frozen, so there are no multiplets, spin–orbit splittings, satellites or widths. The structures were relaxed beforehand in our DFT code's HSE06. The runs have the one k-point (¼, ¼, ¼). The electron leaves the cell, and the hole's periodic images are removed by this study's own solution of Komsa and Pasquarello's model, with the layers' calculated optical permittivities. That leaves a lone hole at its nearest interface, with the thick layer on each side going on for ever, and with any layer of under 8.5 Å between them as it is. No layer has free carriers. The defect has the lowest form that a search found near its site, from starts that were built by rule or proposed by learned potentials. It's named as it was built, and its bonds show what it became. Only a few of the added and near atoms have a hole. Most near ones were picked for a bond to an added atom or for the largest change of their potential in our DFT code, so they aren't typical. Each charge has the spin that a search for lower electronic states found in our DFT code, and keeps it with the hole. Of the charges that stayed at the defect, those given are up to three that HSE06 has lowest as the Fermi level crosses the gap of In₀.₅Ga₀.₅As, with the one at its top, and the neutral one of a bare O vacancy. None under −4 was tried, and those over +4 only for some impurities and added protons. The defect's own images are removed by that model too, with static permittivities, and its cell is lined up with the clean stack at the far atoms. The PAW files are Al_GW, As_GW, F, Ga_d, H, In_d and O. VASP's warning from BRMIX comes once, as a charged cell's run starts from neutral atoms' densities, and is harmless there. Where mixing didn't settle, a run went on by direct minimisation, and any error from FEXCP is that first try's.", "known_errors": "Against measurements, this study's HSE06 values (r²SCAN's at metals) were off on average by 0.32 eV (28.4%) in 55 shifts of atoms at interfaces or defects (with the right sign in 50 of the 51 of 0.3 eV or more), 0.33 eV (12.1%) in 16 shifts between layers (with the right sign in 16 of the 16 of 0.3 eV or more) and 0.42 eV (42% of a typical shift of 1 eV) in 38 lines counted from another element's or from a metal's Fermi level. Our marks are 25% with nine right signs in ten for each of the first two groups, and 0.5 eV for the third. By those, the first misses. Without GeO₂'s values, whose miss led us to change Ge's PAW file, the first group was 0.29 eV (26.6%) off, and the first misses. 49 more measured values have no calculated one. A measured peak's assignment to a bonding is itself often inferred, and some were measured on another shell, as Ga's and Ge's 3d. Of the shifts in the first two groups, Ga's 6 were 0.39 eV (55%) off, too small; O's 12 were 0.50 eV (32.1%) off. As a test of the frozen core, HSE06's shifts between gas molecules were set against all-electron ΔSCF in PySCF: F 1s was, on average over 9 shifts, 0.05 eV (3%) off, mostly too large; Ga 2p was, on average over 2 shifts, 0.08 eV (5%) too large; O 1s was, on average over 15 shifts, 0.02 eV (1%) off. In r²SCAN, a cell of twice the area moved six shifts in three clean stacks by up to 0.04 eV (4% of a shift of 1 eV), and a 4 × 4 mesh of k-points by up to 0.01. A shift between two layers includes this model's interface dipole. Its error can only be judged from the band offsets, which have the functional's own error too. In our DFT code's HSE06 its barrier for holes from In₀.₅Ga₀.₅As into amorphous Al₂O₃, as a mean over its interfaces, is 0.50 eV (19%) under one laboratory's measurement. Over this study's defects the size checks average 0.02, 0.03 and 0.07 eV at charges 0, ±1 and ±2 (about 9, 3 and 6% of the initial-state changes), though far-reaching forms have none. At ±3 and ±4, where few have one, the correction for the defect's images averages 0.4 eV (25%). No higher charge has one, so those are the least sure. ", "conventions": "A shift is positive where the binding energy is higher, and counts from a layer's mean line in the clean stack: Ga 2p from that of the In₀.₅Ga₀.₅As and O 1s from that of the amorphous Al₂O₃. A mean line is that of the layer's regular inner atoms, with their mean initial state and the mean screening of up to three of them. A shift's initial-state part is that of the core's Kohn–Sham level in the ground state, and its final-state part is the rest, which comes from how the hole is screened. Each binding energy is calculated as a difference from the same line in a gas, and put on an absolute scale by the measured F 1s at 694.23 eV in HF (as given in Huang, J. Chem. Theory Comput., 20, 7990, 2024) and O 1s at 539.9 eV in H₂O (as given in Huang, J. Chem. Theory Comput., 20, 7990, 2024). A shift uses no measured value. The valence edge of In₀.₅Ga₀.₅As is its bulk's, at the layer's middle in the clean stack, in each functional's own bands, and a crystal's includes spin–orbit coupling. Its distance from this cell's last filled level is our DFT code's, with r²SCAN's for PBEsol. A measurement from the Fermi level is higher by that level's height over the edge. An IAO charge is an atom's charge in our DFT code's intrinsic atomic orbitals, in HSE06, without the hole. Atoms keep their numbers in the clean stack. A depth counts from the plane that divides two layers, which an interface's own atoms can lie on either side of. Interface 1 is the upper cation-terminated (001) face of In₀.₅Ga₀.₅As under Al₂O₃. Interface 2 is the lower cation-terminated (001) face of In₀.₅Ga₀.₅As under Al₂O₃. Added atoms follow the last. A change is an atom's binding energy with the defect, less its own in the clean stack. Places in Å count from the defect's centre, with z across the layers.", "mean_lines_of_the_clean_stack": [{"line": "Ga 2p", "layer": "In₀.₅Ga₀.₅As", "inner_atoms": 20, "of_which_a_hole_counts_in_the_mean": 1, "shift_eV": "the zero", "Ga 2p binding energy from the valence edge of In₀.₅Ga₀.₅As, less that of gaseous GaCl₃ from the vacuum, eV": {"HSE06": -9.54, "r²SCAN": -9.33, "PBEsol": -9.05}, "standard_deviation_of_their_initial_state_shifts_in_PBEsol_eV": 0.04, "slope_of_the_layer's_initial_state_shifts_along_z_in_PBEsol_eV_per_nm": 0.04, "part of the line that is screening by the other layers, in the continuum model, eV": 0.02}, {"line": "O 1s", "layer": "amorphous Al₂O₃", "inner_atoms": 50, "of_which_a_hole_counts_in_the_mean": 3, "shift_eV": "the zero", "O 1s binding energy from the valence edge of In₀.₅Ga₀.₅As, eV": {"HSE06": 530.66, "r²SCAN": 530.93, "PBEsol": 531.13}, "standard_deviation_of_their_initial_state_shifts_in_PBEsol_eV": 0.35, "slope_of_the_layer's_initial_state_shifts_along_z_in_PBEsol_eV_per_nm": -0.34, "part of the line that is screening by the other layers, in the continuum model, eV": -0.15}], "the_same_atoms_in_the_clean_stack": [{"atom": "Ga102", "place": "0.5 Å into the In₀.₅Ga₀.₅As from interface 1", "bonds_angstrom": {"H114": 1.555, "O108": 1.911, "As94": 2.46, "As93": 2.585}, "iao_charge": 0.43, "Ga 2p shift, eV": {"HSE06": 0.02, "r²SCAN": 0.01, "PBEsol": -0.05}, "parts_of_PBEsol's_shift_eV": {"initial_state": -0.46, "final_state": 0.41}}, {"atom": "O231", "place": "2.3 Å into the amorphous Al₂O₃ from interface 1", "bonds_angstrom": {"Al145": 1.765, "Al147": 1.797, "Al188": 1.842}, "bond_angles_degrees": [96, 116, 136], "iao_charge": -0.91, "O 1s shift, eV": {"HSE06": -0.22, "r²SCAN": -0.24, "PBEsol": -0.24}, "parts_of_PBEsol's_shift_eV": {"initial_state": -0.04, "final_state": -0.2}}], "with_the_defect": [{"charge": "0", "net_spin_moment_mu_B": 0, "Fermi levels at which our DFT code's HSE06 has it lowest of the charges that stayed at the defect, in eV over the valence edge of In₀.₅Ga₀.₅As where that layer comes nearest, in a gap of 0.52 eV": [0.0, 0.52], "place": "0.1 Å into the In₀.₅Ga₀.₅As from interface 1", "new_bonds_angstrom": {"Ga102–F263": 1.79}, "atoms_with_a_hole": [{"atom": "F263", "which": "added", "place": "0.5 Å into the amorphous Al₂O₃ from interface 1", "bonds_angstrom": {"Ga102": 1.794}, "iao_charge": -0.55, "F 1s binding energy from the valence edge of In₀.₅Ga₀.₅As, eV": {"HSE06": 683.21, "r²SCAN": 683.49, "PBEsol": 683.59}}, {"atom": "Ga102", "which": "bonded to the added F", "place": "0.6 Å into the In₀.₅Ga₀.₅As from interface 1", "bonds_angstrom": {"F263": 1.794, "O108": 1.891, "As94": 2.447, "As93": 2.54}, "iao_charge": 0.77, "Ga 2p shift, eV": {"HSE06": 0.32, "r²SCAN": 0.26, "PBEsol": 0.16}, "parts_of_PBEsol's_shift_eV": {"initial_state": -0.54, "final_state": 0.7}, "change_eV": {"HSE06": 0.3, "r²SCAN": 0.25, "PBEsol": 0.21}, "parts_of_PBEsol's_change_eV": {"initial_state": -0.08, "final_state": 0.29}}, {"atom": "O231", "which": "3.4 Å from the defect's centre", "place": "2.3 Å into the amorphous Al₂O₃ from interface 1", "bonds_angstrom": {"Al145": 1.759, "Al147": 1.794, "Al188": 1.838}, "bond_angles_degrees": [96, 117, 135], "iao_charge": -0.91, "O 1s shift, eV": {"HSE06": -0.27, "r²SCAN": -0.29, "PBEsol": -0.3}, "parts_of_PBEsol's_shift_eV": {"initial_state": -0.16, "final_state": -0.14}, "change_eV": {"HSE06": -0.06, "r²SCAN": -0.05, "PBEsol": -0.06}, "parts_of_PBEsol's_change_eV": {"initial_state": -0.12, "final_state": 0.06}}], "near_atoms_angstrom": {"Ga102": [-0.46, -0.56, -0.53], "F263": [0.46, 0.56, 0.53], "O108": [-1.4, -1.83, 0.51], "As93": [-1.66, 1.2, -1.92], "As94": [1.13, -1.78, -1.93], "O182": [-0.66, -0.27, 3.1], "Al241": [-1.21, -1.88, 2.33], "O231": [2.25, -0.87, 2.4], "Al147": [1.07, -0.07, 3.5], "O111": [3.38, 1.28, 1.36], "O256": [0.35, -2.87, 2.69], "O167": [-2.95, -1.16, 2.48], "In99": [3.03, 2.82, -0.1], "Al145": [3.78, -0.39, 1.66], "In101": [-3.17, -2.97, -0.13], "O155": [1.74, 1.55, 3.81], "Ga86": [-0.28, -3.07, -3.53], "Al202": [3.09, 2.16, 2.84], "O184": [2.55, 3.6, 2.05]}, "PBEsol's initial-state changes of the near atoms' lines, with no hole, eV": {"Ga102 2p": -0.08, "O108 1s": 0.07, "As93 3d": 0.05, "As94 3d": 0.05, "O182 1s": -0.1, "Al241 2p": 0.0, "O231 1s": -0.12, "Al147 2p": -0.03, "O111 1s": -0.1, "O256 1s": -0.03, "O167 1s": -0.02, "In99 3d": -0.03, "Al145 2p": -0.08, "In101 3d": 0.05, "O155 1s": -0.05, "Ga86 2p": 0.03, "Al202 2p": -0.03, "O184 1s": 0.0}}], "agreement_of_the_functionals_on_the_changes": {"margin": 0.1, "all methods": {"on_each_atom's_sign": {"agree": 1, "disagree": 0, "too_close_to_tell": 1}, "on_each_pair's_order": {"agree": 1, "disagree": 0}}, "r²SCAN against HSE06": {"on_each_atom's_sign": {"agree": 1, "disagree": 0, "too_close_to_tell": 1}, "on_each_pair's_order": {"agree": 1, "disagree": 0}, "mean_difference": -0.02, "mean_absolute_difference_as_percent_of_the_mean_size": 16.7, "mean_absolute_difference_in_changes_between_atoms_as_percent_of_their_mean_size": 16.7}, "PBEsol against HSE06": {"on_each_atom's_sign": {"agree": 1, "disagree": 0, "too_close_to_tell": 1}, "on_each_pair's_order": {"agree": 1, "disagree": 0}, "mean_difference": -0.045, "mean_absolute_difference_as_percent_of_the_mean_size": 25.0, "mean_absolute_difference_in_changes_between_atoms_as_percent_of_their_mean_size": 25.0}}, "median minutes for one hole on 32 CPUs, with each functional starting from the last one's orbitals": {"PBEsol": 6.9, "r²SCAN": 8.5, "HSE06": 49.1}, "run_times": ["single points of the ground state in VASP, in PBEsol, then r²SCAN, then HSE06, 2 runs (262 atoms): 5,646 to 6,444 s each on 32 vCPUs (AMD EPYC, Intel Xeon).", "single points with a core hole in VASP, in PBEsol, then r²SCAN, then HSE06, 9 runs (262 atoms): 3,374 to 5,156 s each on 32 vCPUs (AMD EPYC, Intel Xeon)."]}